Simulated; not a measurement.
{"formula": "VAl3", "space_group": "I4/mmm", "property": "relaxed structure and ground state", "method": {"name": "revPBE", "program": "dft", "in_general": "The crystal is relaxed with density functional theory in a plane-wave PAW code, using revPBE, a GGA functional, with spin. DFT starts from a learned potential's guess (PET-MAD or PET-OMat) where that lies near the starting structure, and from the starting structure too where the guess goes far. A few collinear magnetic orders are tried wherever a moment survives, and the relaxation keeps the starting symmetry unless such an order lowers it. All this is at 0 K, for perfectly ordered crystals, without zero-point energy, spin–orbit coupling, a Hubbard U or long-range dispersion forces."}, "values": {"volume_Å3_per_atom": 14.99, "density_g_per_cm3": 3.65, "formation_energy_eV_per_atom": -0.283, "band_gap_eV": 0.0, "magnetic_order": "none"}, "structure": {"cell": {"a": 3.789, "c": 8.352}, "sites": [["V", "2a", 0, 0, 0], ["Al", "2b", 0, 0, 0.5], ["Al", "4d", 0, 0.5, 0.25]], "relaxed_in": "revPBE", "starting_structure": "a calculated one from the Materials Project", "before_relaxation": {"space_group": "I4/mmm", "cell": {"a": 3.741, "c": 8.238}, "sites": [["V", "2a", 0, 0, 0], ["Al", "2b", 0, 0, 0.5], ["Al", "4d", 0, 0.5, 0.25]]}}, "notes_on_the_results": {"notes": ["Relaxed VAl₃: space group I4/mmm, 4 atoms in the primitive cell, 14.99 Å³ per atom, 3.65 g/cm³", "Neighbours: V has 12 Al (4 at 2.68 and 8 at 2.82 Å) [cuboctahedron]. Al1 has 4 V at 2.68 Å and 8 Al at 2.82 Å [cuboctahedron]. Al2 has 8 Al (4 at 2.68 and 4 at 2.82 Å) and 4 V at 2.82 Å [cuboctahedron]. The shortest V–V distance is 3.79 Å.", "Formation energy: −0.283 eV per atom, from bcc V (space group Im-3m) and fcc Al (space group Fm-3m).", "Magnetism: no moments. No lower state came from starting with parallel or opposed spins.", "Band gap (revPBE): none, as the valence and conduction bands overlap, by at least 0.14 eV. The density of states at the Fermi level, averaged over about 0.1 eV, is 0.22 per eV per atom."]}, "run_times": {"this_calculation": ["revPBE single point, 8 runs: from 3 s (4 atoms, 147 k-points, spin-polarised) to 5 s (8 atoms, 300 k-points, spin-polarised, light settings) on 4 vCPUs (AMD EPYC), summing to 28 s.", "revPBE relaxation (4 atoms, 600 k-points, 5 steps): 3 s on 4 vCPUs (AMD EPYC).", "revPBE relaxation (4 atoms, 3,888 k-points, 4 steps): 5 s on 16 vCPUs (AMD EPYC).", "revPBE single point with band energies, 4 runs (4 atoms, 864 k-points): from 3 s (bands at 17 k-points) to 6 s (bands at 992 k-points) on 4 vCPUs (AMD EPYC), summing to 16 s.", "Together these used 4.5 vCPU-minutes."]}}